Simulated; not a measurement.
{"formula": "SrAg2Al", "space_group": "R-3m", "property": "Bader charges", "method": {"name": "r²SCAN, with Bader's analysis of the density", "program": "our DFT code", "known_error": "In our tests on over 100 crystals, our DFT code's and VASP's mean charges of an element differed by 0.01 e in the median, and by about 0.3 e at most, in perchlorates, where our DFT code's match a calculation with all the electrons."}, "notes": ["A Bader charge is not an oxidation state: in a salt it's usually smaller, and in an alloy it also counts how the atoms share the space.", "Our own script averages the atoms' charges, and gives any maximum of the density on a bond between two like atoms of a non-metal or metalloid to those atoms.", "Electrons between the atoms, as in an electride, count as an atom's unless the density has a maximum there."], "values": {"mean_charges_e": {"Sr": 1.41, "Ag": -1.1, "Al": 0.78}, "mean_basin_volumes_Å3": {"Sr": 21.6, "Ag": 29.3, "Al": 18.6}}, "structure": {"cell": {"a": 4.583, "c": 16.285}, "sites": [["Sr", "3a", 0, 0, 0], ["Ag", "6c", 0, 0, 0.1975], ["Al", "3b", 0, 0, 0.5]], "relaxed_in": "r²SCAN", "starting_structure": "a calculated one from the Alexandria database"}, "ground_state": {"method": "r²SCAN", "program": "our DFT code", "energy_above_hull_meV_per_atom": 35, "magnetic_order": "none"}, "run_times": {"this_property": ["Our DFT code, r²SCAN single point with Bader charges (4 atoms, 2,560 k-points): 31 s on 4 vCPUs (Intel Xeon)."]}}